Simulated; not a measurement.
{"formula": "Sm2OS2", "space_group": "P2_1/c", "property": "lattice thermal conductivity", "of": {"temperature_K": 300}, "method": {"name": "the phonons' Boltzmann equation with three-phonon, four-phonon and isotope scattering, and wave-like tunnelling between branches, on forces from r²SCAN", "program": "Our DFT code, phono3py 4.13 and FourPhonon 1.3, with our own scripts for the force constants", "known_error": "In our test of r²SCAN near 300 K on 44 crystals that are bonded in three dimensions, it lay typically 13% above single crystals' measured values and 50% above polycrystals', and one in ten was off by a factor of 2."}, "notes": ["The crystal is taken as perfectly ordered, and any mixing of its elements on one kind of site, as in a solid solution, would usually lower the conductivity, and greatly if their masses differ widely.", "The conductivity is a mean over directions, for the perfect lattice as it is at 0 K, whether or not that survives to this temperature.", "The force constants were fitted to the forces in 70 randomly displaced supercells, with Born charges found by perturbation theory in our DFT code with r²SCAN.", "The strongest bonds set the cubic forces' share, which says little of a loosely held atom.", "The carriers' medians are weighted by the heat that each mode carries, and that of the free path needn't be the product of the other two. These medians follow whichever modes still carry the heat, so more scattering can raise them.", "Branches are counted from the lowest at each wavevector.", "The phonons' mesh has 343 wavevectors, and a listed mode's share of the heat is that of all its equivalent wavevectors together. The modes nearest Γ also stand for the longer waves that the mesh misses, so their shares, and those of the lowest frequencies, depend on the mesh.", "Tunnelling between branches is in the conductivity, and is left out of the shares of the heat and of the medians.", "The 4f levels of Sm, which scatter phonons and hold heat in a real crystal, are left out.", "An element's sites are numbered in the order in which the structure lists them.", "Wavevectors q are in the reciprocal axes of the conventional cell.", "Our tests of these vibrations against measurement had no crystal with a partly filled 4f shell in the core.", "The remaining notes are on the crystal's structure and ground state.", "Sm is calculated as trivalent, with its 4f electrons held in the core, so their moment and levels are left out. Its PAW file is pslibrary's, regenerated with an added f projector that was set by agreement with VASP.", "Sm's empty 4f level may really lie below the conduction band, and narrow the gap.", "The gap in r²SCAN is usually too narrow, unless a real 4f level lies inside it."], "caution": "The crystal's structure or ground state is in some doubt; see the notes after the results.", "values": {"conductivity_W_per_m_K": 3.5, "conductivity_by_axis_W_per_m_K": {"a": 3.2, "b": 4.0, "c": 3.5}, "principal_conductivities_W_per_m_K": [3.0, 3.6, 4.0], "isotopically_pure_conductivity_W_per_m_K": 3.6, "conductivity_in_100_nm_grains_W_per_m_K": 2.4, "conductivity_by_axis_within_one_100_nm_grain_W_per_m_K": {"a": 2.1, "b": 2.7, "c": 2.4}, "frequency_below_which_heat_is_carried_in_100_nm_grains_cm-1": {"50%": 56, "90%": 159}, "percent_of_heat_by_the_lowest_three_branches_in_100_nm_grains": 59, "lattice_thermal_diffusivity_mm2_per_s": 2.0, "isochoric_heat_capacity_MJ_per_m3_K": 1.8, "heat_carriers": {"median_free_path_nm": 42, "median_speed_km_per_s": 2.3, "median_lifetime_ps": 16, "percent_of_heat_capacity_that_carries_half_the_heat": 0.76}, "frequency_below_which_heat_is_carried_cm-1": {"50%": 44, "90%": 132}, "percent_of_heat_by_frequency_cm-1": {"0 to 20": 9, "20 to 40": 34, "40 to 60": 26, "60 to 80": 9, "80 to 100": 5, "100 to 120": 5, "120 to 140": 4, "140 to 160": 2, "160 to 180": 1, "180 to 200": 1, "over 200": 5}, "percent_of_heat_by_branch": {"1": 25, "2": 24, "3": 23, "4": 2, "5": 2, "6": 1, "7 to 60": 22}, "modes_that_carry_the_most_heat": [{"branch": 3, "at": "q = (0, 1/7, 0)", "equivalent_wavevectors": 2, "frequency_cm-1": 33, "speed_km_per_s": 4.8, "lifetime_ps": 54, "percent_of_heat": 4.2}, {"branch": 3, "at": "q = (1/7, 0, 0)", "equivalent_wavevectors": 2, "frequency_cm-1": 27, "speed_km_per_s": 4.7, "lifetime_ps": 46, "percent_of_heat": 2.7}, {"branch": 3, "at": "q = (1/7, 1/7, 0)", "equivalent_wavevectors": 4, "frequency_cm-1": 44, "speed_km_per_s": 4.5, "lifetime_ps": 23, "percent_of_heat": 2.6}, {"branch": 3, "at": "q = (0, 0, 1/7)", "equivalent_wavevectors": 2, "frequency_cm-1": 34, "speed_km_per_s": 4.7, "lifetime_ps": 29, "percent_of_heat": 2.2}, {"branch": 3, "at": "q = (0, 1/7, 1/7)", "equivalent_wavevectors": 4, "frequency_cm-1": 48, "speed_km_per_s": 4.7, "lifetime_ps": 16, "percent_of_heat": 2.0}, {"branch": 1, "at": "q = (1/7, 0, 0)", "equivalent_wavevectors": 2, "frequency_cm-1": 14, "speed_km_per_s": 2.6, "lifetime_ps": 110, "percent_of_heat": 1.9}, {"branch": 1, "at": "q = (0, 1/7, 1/7)", "equivalent_wavevectors": 4, "frequency_cm-1": 24, "speed_km_per_s": 2.4, "lifetime_ps": 55, "percent_of_heat": 1.8}, {"branch": 2, "at": "q = (1/7, 1/7, 0)", "equivalent_wavevectors": 4, "frequency_cm-1": 24, "speed_km_per_s": 2.7, "lifetime_ps": 44, "percent_of_heat": 1.7}], "heat_capacity_weighted_anharmonic_linewidth_percent_of_frequency": 1.6, "cubic_forces_at_classical_thermal_displacements_percent_of_harmonic": 16, "four_phonon_percent_of_heat_carrying_phonons_scattering": 4, "tunnelling_percent_of_conductivity": 6}, "structure": {"cell": {"a": 8.442, "b": 7.071, "c": 6.998, "beta": 99.01}, "sites": [["Sm", "4e", 0.079, 0.1389, 0.3173], ["Sm", "4e", 0.362, 0.5549, 0.249], ["O", "4e", 0.117, 0.0875, 0.6493], ["S", "4e", 0.1777, 0.6401, 0.5681], ["S", "4e", 0.4224, 0.2237, 0.4706]], "relaxed_in": "r²SCAN", "starting_structure": "a calculated one from the Materials Project"}, "ground_state": {"method": "r²SCAN", "program": "our DFT code", "energy_above_hull_meV_per_atom": 4, "magnetic_order_without_4f_moments": "none"}, "notes_on_the_results": {"notes": ["The direction of the lowest principal value lies 23° from the normal to b and c.", "The conductivity would be 4% higher without four-phonon scattering, and unchanged in the relaxation-time approximation.", "Our own correction for the longest sound waves, which phono3py's mesh samples poorly, gives 14% of the conductivity.", "The grains' walls are taken to scatter every phonon. The conductivity in grains includes 0.23 W/(m K) of tunnelling, which was calculated again with the walls' scattering added to the modes' widths. The values by axis within one grain include tunnelling.", "Tunnelling isn't calculated again for the mean values without four-phonon scattering and with one isotope of each element, but is held at 0.23 W/(m K).", "By the fitted force constants, the lowest optical mode at Γ is 65 cm⁻¹, with 84% of its kinetic energy on Sm (79% on Sm1) and 15% on S (14% on S1); and the lowest mode of the waves that double the cell, at q = (1/2, 0, 0), is 48 cm⁻¹, moving the atoms mostly along c, with 84% of its kinetic energy on Sm (72% on Sm1 and 12% on Sm2) and 10% on S. A mode can be low because its atoms are heavy, so these shares needn't show which atom is held most loosely.", "A separate calculation of its harmonic spectrum, by frozen waves, found no imaginary mode at its own wavevectors.", "The remaining notes are on the crystal's structure and ground state.", "Learned potentials relaxed some other structures of this formula and put them higher, and DFT didn't calculate them, so one may still be lower."]}, "run_times": {"this_property": ["Drawing of randomly displaced supercells: 2 s on 4 vCPUs (AMD EPYC).", "Our DFT code, r²SCAN single point, 72 runs: from 6 s (60 atoms, 4 k-points) to 48 s (100 atoms, 4 k-points) on 16 vCPUs, summing to 24 min.", "Our DFT code, r²SCAN single point, 2 runs (100 atoms, 1 k-point): 51 to 57 s each on 4 vCPUs (Intel Xeon).", "Our DFT code, r²SCAN DFPT permittivity and Born charges with their ground state (20 atoms, 40 k-points, 192-point k-mesh for the field's response in a reduced basis): 9.7 min on 16 vCPUs (Intel Xeon).", "phono3py and FourPhonon, phonon Boltzmann transport with three-phonon scattering and randomly sampled four-phonon processes, after a fit of force constants to given forces (20 atoms, 343 three-phonon q-points): 6.6 min on 16 vCPUs (AMD EPYC).", "Together these used 11 vCPU-hours."]}}